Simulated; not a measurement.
{"formula": "CsNaRu2O8", "space_group": "C2/m", "property": "effective masses", "method": {"name": "r²SCAN without spin–orbit coupling or phonons, as the bare bands' conductivity masses, averaged over each edge's carriers at 300 K", "program": "The DFT code and BoltzTraP2 26.3.1"}, "notes": ["A carrier's mass is the harmonic mean over directions.", "The distance to the next band is the least at one k-point, among the states within 0.1 eV of the edge.", "The masses are averaged over magnetic domains.", "The moments are held in their order, which a real crystal may have lost at 300 K. Another order, even of nearly the same energy, can halve or double a heavy mass.", "The remaining notes are on the crystal's structure and ground state.", "r²SCAN can choose the wrong magnetic order, or give one to a crystal that really has none."], "caution": "Some of these results are doubtful; see the notes after them.", "values": {"electron_mass_mₑ": 10, "electron_masses_by_direction_mₑ": {"at 14° from the normal to the bc plane": 7.8, "along b": 9.7, "at 14° from c": 16}, "electron_density_of_states_mass_mₑ": 8.7, "effective_density_of_conduction_states_at_300_K_per_cm3": 6.4e+20, "distance_to_the_next_conduction_band_of_its_spin_eV": 0.03, "hole_mass_mₑ": 26, "hole_masses_by_direction_mₑ": {"at 10° from the normal to the bc plane": 21, "along b": 22, "at 10° from c": 49}, "hole_density_of_states_mass_mₑ": 11, "effective_density_of_valence_states_at_300_K_per_cm3": 9.2e+20, "distance_to_the_next_valence_band_of_its_spin_eV": 0.0}, "structure": {"cell": {"a": 8.751, "b": 6.148, "c": 8.661, "beta": 98.09}, "sites": [["Cs", "2a", 0, 0, 0], ["Na", "2c", 0, 0, 0.5], ["Ru", "4i", 0.4004, 0, 0.7049], ["O", "4i", 0.2671, 0, 0.54], ["O", "4i", 0.3303, 0, 0.8811], ["O", "8j", -0.0087, 0.2653, 0.2995]], "relaxed_in": "r²SCAN", "starting_structure": "a calculated one from the Alexandria database"}, "ground_state": {"method": "r²SCAN", "program": "dft", "energy_above_hull_meV_per_atom": 30, "magnetic_order": "antiferromagnetic"}, "notes_on_the_results": {"notes": ["The gap of these bands, 0.18 eV, is well under HSE06's, 1.57, but HSE06 can overstate the gaps of such compounds, so either may be the nearer.", "The real crystal may be a metal, without these band edges.", "The magnetic cell is twice as large as the crystal's primitive cell. That folds the bands, so the next band can be the same one, brought from another wavevector.", "The remaining notes are on the crystal's structure and ground state.", "Without a U, the gap in r²SCAN of a compound with moments on an open d shell can be several times too narrow.", "The ground state leaves out spin–orbit coupling, which is strong on Ru, and can change or remove the moments, and with them the order and any gap."], "on_the_method": {"known_error": "We have no test on magnets or on bands as narrow as its electrons' and holes', whose masses depend strongly on the functional, and whose real carriers often hop as small polarons."}}, "run_times": {"this_property": ["r²SCAN single point with band energies, 4 runs (24 atoms, 240 k-points, spin-polarised): from 41 s (bands at 61 k-points) to 3.0 min (bands at 320 k-points) on 16 vCPUs, summing to 8.4 min.", "BoltzTraP2, band interpolation and Boltzmann transport (24 atoms, 10 bands, 317 irreducible k-points): 5 s on 4 vCPUs (AMD EPYC).", "Together these used 2.2 vCPU-hours."]}}